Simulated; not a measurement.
{"formula": "GdNi2O4", "space_group": "Fd-3m", "property": "band gap", "method": {"name": "HSE06, without phonons or spin–orbit coupling", "program": "dft", "known_error": "In our tests HSE06 and r²SCAN disagreed on which magnets are half-metals, as on Co₂MnSi and Co₂FeSi, and we have no test of one spin's gap against measurement."}, "notes": ["HSE06 exaggerates a metal's splitting of the spins, and can make a half-metal of one that really has no such gap, or no moments.", "The calculation keeps the crystal's symmetry, so it could miss a gap that needs orbitals or charges to order, or atoms to pair.", "The remaining notes are on the crystal's structure and ground state.", "r²SCAN+U can choose the wrong magnetic order, or give one to a crystal that really has none."], "caution": "The crystal's structure or ground state is in some doubt; see the notes after the results.", "values": {"band_gap_eV": 0.0, "gap_of_one_spin_eV": 5.09, "sizes_of_the_largest_moments_within_atomic_spheres_μB": {"Gd": 6.82, "Ni": 1.5}}, "structure": {"origin_choice": 2, "cell": {"a": 8.724}, "sites": [["Gd", "8a", 0.125, 0.125, 0.125], ["Ni", "16d", 0.5, 0.5, 0.5], ["O", "32e", 0.2673, 0.2673, 0.2673]], "relaxed_in": "r²SCAN+U (U = 2.4 eV on Ni)", "starting_structure": "a calculated one from the Open Quantum Materials Database"}, "ground_state": {"method": "r²SCAN+U", "program": "dft", "energy_above_hull_meV_per_atom": 192, "band_gap_eV": 0.0, "magnetic_order": "ferromagnetic"}, "notes_on_the_results": {"notes": ["It is a half-metal in HSE06: the minority spin has a gap of 5.09 eV, with the Fermi level about 1.4 eV above the gap's lower edge.", "In r²SCAN+U it is a half-metal too.", "The remaining notes are on the crystal's structure and ground state.", "Another structure of this formula, one built by analogy with a form of GdPd₂O₄, in space group P-1, lies 68 meV per atom below the crystal.", "The crystal comes out as a metal with its U, which suits insulators: a U favours moments, and an order of charges or orbitals that would open a gap can be missed."]}, "run_times": {"this_property": ["HSE06 single point with band energies, 2 runs (14 atoms, 5×5×5 k-mesh, bands at 9 k-points, spin-polarised): 5.4 to 7.9 min each on 16 vCPUs (Intel Xeon).", "PBEsol+U single point, 2 runs (14 atoms, 16 k-points, spin-polarised): 4 to 6 s each on 4 vCPUs.", "PBEsol+U search for the lowest filling of the orbitals (14 atoms, 16 k-points, spin-polarised, light settings): 13 s on 4 vCPUs (Intel Xeon 6975P-C).", "Together these used 3.6 vCPU-hours."]}}